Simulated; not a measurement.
{"formula": "V5MnRu4", "space_group": "P4/mmm", "property": "plasma frequency and Fermi velocity", "method": {"name": "r²SCAN", "program": "The DFT code and BoltzTraP2 26.3.1", "known_error": "In our tests on 28 metals, its plasma frequencies missed the measured ones by 13% in the median and were mostly too high, most of all in the magnets Fe and FeSn, at 1.7 and 2.6 times the measured."}, "notes": ["BoltzTraP2 interpolated the bands from 6672 irreducible k-points. The sums over the Fermi surface are at 300 K, without spin–orbit coupling. The plasma frequency is Drude's, unscreened. All electrons are taken to have one mean free path λ, which isn't calculated. Correlations that make electrons heavier are left out.", "These are the figures of the magnetic order that is given, and can change much with that order.", "The remaining notes are on the crystal's structure and ground state.", "r²SCAN can give a metal moments that are too large, or that the real one lacks, and can choose the wrong order."], "values": {"plasma_frequency_eV": 4.69, "rms_fermi_velocity_1e5_m_per_s": 3.5, "resistivity_times_mean_free_path_1e-16_ohm_m2": 8.51, "lowest_plasma_frequency_eV": 3.53, "highest_plasma_frequency_eV": 5.17, "resistivity_times_mean_free_path_along_best_axis_1e-16_ohm_m2": 6.98, "resistivity_times_mean_free_path_along_worst_axis_1e-16_ohm_m2": 15.1, "spin_polarisation_of_current_percent": 32}, "structure": {"cell": {"a": 2.99, "c": 14.945}, "sites": [["V", "1a", 0, 0, 0], ["V", "2g", 0, 0, 0.2017], ["V", "2g", 0, 0, 0.4036], ["Mn", "1d", 0.5, 0.5, 0.5], ["Ru", "2h", 0.5, 0.5, 0.0998], ["Ru", "2h", 0.5, 0.5, 0.3003]], "relaxed_in": "r²SCAN", "starting_structure": "a calculated one from the Alexandria database"}, "ground_state": {"method": "r²SCAN", "program": "dft", "energy_above_hull_meV_per_atom": 55, "magnetic_order": "ferrimagnetic"}, "notes_on_the_results": {"notes": ["The plasma frequency is 5.17 eV in the ab plane and 3.53 along c, with a root mean square of 4.69.", "The resistivity times λ is 6.98 × 10⁻¹⁶ Ω m² in the ab plane and 15.1 along c, with a harmonic mean of 8.51.", "The mean plasma frequency is 3.80 eV for the majority spin and 2.74 eV for the minority spin, which add in squares. In these sums the two spins have 0.72 and 0.20 states per eV and atom, with root-mean-square velocities of 3.20 and 4.42 × 10⁵ m/s. With one relaxation time, the current's spin polarisation is 32%, in favour of the majority spin."]}, "run_times": {"this_property": ["r²SCAN single point with band energies, 29 runs (10 atoms, 676 k-points, spin-polarised): from 14 s (bands at 70 k-points) to 40 s (bands at 320 k-points) on 16 vCPUs (AMD EPYC), summing to 13 min.", "BoltzTraP2, band interpolation and Boltzmann transport, 5 runs (10 atoms): from 7 s (22 bands, 70 irreducible k-points) to 98 s (23 bands, 2,530 irreducible k-points) on 4 vCPUs (AMD EPYC), summing to 2.5 min.", "BoltzTraP2, band interpolation and Boltzmann transport (10 atoms, 23 bands, 6,672 irreducible k-points): 4.8 min on 32 vCPUs (AMD EPYC).", "Together these used 6.2 vCPU-hours."]}}